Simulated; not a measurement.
{"formula": "C3H4BrN3O3Pb", "space_group": "Pna2_1", "property": "Bader charges", "method": {"name": "r²SCAN+rVV10, with Bader's analysis of the density", "program": "our DFT code", "known_error": "In our tests on over 100 crystals, our DFT code's and VASP's mean charges of an element differed by 0.01 e in the median, and by about 0.3 e at most, in perchlorates, where our DFT code's match a calculation with all the electrons."}, "notes": ["Sites are numbered by element in the order of the structure's list, and are given only where an element's atoms differ by 0.05 e or more.", "A Bader charge is not an oxidation state: in a salt it's usually smaller, and in an alloy it also counts how the atoms share the space.", "Our own script averages the atoms' charges, and gives any maximum of the density on a bond between two like atoms of a non-metal or metalloid to those atoms.", "The values leave out spin–orbit coupling.", "The remaining notes are on the crystal's structure and ground state.", "The gap in r²SCAN+rVV10 is typically 20 to 30% too narrow, by our tests."], "structure": {"cell": {"a": 8.482, "b": 14.982, "c": 5.764}, "sites": [["Pb", "4a", 0.1961, 0.0788, 0], ["C", "4a", 0.0163, 0.2842, 0.0994], ["C", "4a", 0.0476, 0.7454, 0.3719], ["C", "4a", 0.098, 0.824, 0.0791], ["O", "4a", 0.0414, 0.6458, 0.6836], ["O", "4a", 0.0763, 0.4605, 0.5234], ["O", "4a", 0.1198, 0.2351, 0.1909], ["N", "4a", 0.0047, 0.8213, 0.263], ["N", "4a", 0.1609, 0.7014, 0.2633], ["N", "4a", 0.1924, 0.7527, 0.0785], ["H", "4a", 0.0438, 0.4177, 0.4036], ["H", "4a", -0.0213, 0.489, 0.5698], ["H", "4a", 0.1, 0.8744, 0.945], ["H", "4a", 0.2241, 0.2374, 0.4539], ["Br", "4a", 0.1771, -0.0114, 0.5446]], "relaxed_in": "r²SCAN+rVV10", "starting_structure": "a measured one from the Crystallography Open Database"}, "values": {"mean_charges_e": {"Pb": 1.41, "C": 1.32, "O": -1.26, "N": -0.96, "H": 0.49, "Br": -0.67}, "charges_of_unlike_sites_e": {"C1": 1.79, "C2": 1.07, "C3": 1.12, "N1": -1.29, "N2": -0.74, "N3": -0.86, "H1": 0.63, "H2": 0.59, "H3": 0.16, "H4": 0.56}, "mean_basin_volumes_Å3": {"Pb": 22.7, "C": 6.9, "O": 17.1, "N": 12.8, "H": 3.0, "Br": 37.8}}, "ground_state": {"method": "r²SCAN+rVV10", "program": "our DFT code", "energy_above_hull_meV_per_atom": 138, "magnetic_order": "none"}, "run_times": {"this_property": ["Our DFT code, r²SCAN+rVV10 single point with Bader charges (60 atoms, 60 k-points): 61 s on 16 vCPUs (AMD EPYC)."]}}